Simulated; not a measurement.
{"formula": "La6CoRuSn2", "space_group": "I4/mmm", "property": "Mössbauer parameters", "of": {"nucleus": "99Ru"}, "method": {"name": "r²SCAN", "program": "dft", "known_error": "In our tests its isomer shifts missed 11 measured ones by 0.06 mm/s on average, of a range of 1.9."}, "notes": ["The parameters are for atoms at rest. Velocities are for the γ ray of 89.4 keV. The coupling is eQVzz, for the excited level's tabulated quadrupole moment Q of +231 mb (Stone, IAEA, INDC(NDS)-0833, 2021).", "The isomer shift is against Ru metal, from the density at the nucleus by a straight line that is fitted to the measured shifts of 11 sites. Four of those are complex ions, which we calculated in salts of our own choice. We haven't compared this nucleus's calculated couplings with measured ones.", "Spin–orbit coupling is left out, which can move the gradients at and beside Sn. In our tests it moved some heavy elements' by next to nothing, and Bi's in Bi₂Se₃ by over half.", "The remaining notes are on the crystal's structure and ground state.", "r²SCAN puts the magnetic metals Cr, Fe and Co too low in energy beside many of their compounds, so one that has been made can seem unstable, most of all where that element is among its competing phases."], "caution": "Some of these results are doubtful; see the notes after them.", "values": {"sites": {"Ru": {"isomer_shift_mm_per_s": 0.06, "quadrupole_coupling_mm_per_s": -0.1, "Vzz_1e21_V_per_m2": -1.33, "asymmetry": 0, "Vzz_axis": "along c (towards a neighbouring La)"}}}, "structure": {"cell": {"a": 7.595, "c": 10.631}, "sites": [["La", "4e", 0, 0, 0.2432], ["La", "8h", 0.2481, 0.2481, 0], ["Co", "2a", 0, 0, 0], ["Ru", "2b", 0, 0, 0.5], ["Sn", "4d", 0, 0.5, 0.25]], "relaxed_in": "r²SCAN", "starting_structure": "a calculated one from the Alexandria database"}, "ground_state": {"method": "r²SCAN", "program": "dft", "energy_above_hull_meV_per_atom": 68, "magnetic_order": "none"}, "notes_on_the_results": {"notes": ["At Ru, a coarser mesh of k-points changes the quadrupole coupling by 0.01 mm/s.", "By Löwdin's projections, Ru's d orbitals hold 7.54 electrons, and dxy + dx²−y² − (dxz + dyz)/2 − dz² is 0.00, with z along the axis of Vzz. These counts move charge from anions to cations, so they compare only between sites with like neighbours, and to about 0.03 electron. A positive imbalance makes Vzz more positive, but uneven p orbitals, which aren't counted, often outweigh it."]}, "run_times": {"this_property": ["r²SCAN single point with electric field gradients, 2 runs (10 atoms): 25 s (11×11×11 k-mesh) and 29 s (600 k-points) on 16 vCPUs.", "r²SCAN single point (10 atoms, 7×7×7 k-mesh): 41 s on 4 vCPUs (AMD EPYC).", "Together these used 17 vCPU-minutes."]}}